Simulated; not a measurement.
{"formula": "AuScAs2O7", "space_group": "C2", "property": "spin–orbit splittings at the band edges", "method": {"name": "r²SCAN with spin–orbit coupling", "program": "dft", "known_error": "In our tests on 11 semiconductors with no atom heavier than tellurium, r²SCAN's split-off energies were typically 5% under the measured ones (in Carrier and Wei, arXiv:cond-mat/0403409), while its gaps are usually too narrow, and its spin splittings have had only one test against measurement (Sakano et al., arXiv:1205.3005)."}, "notes": ["The bands, and so the gap, were made self-consistent with spin–orbit coupling, with no atom moved.", "Coordinates of k are in the reciprocal axes of the conventional cell.", "The remaining notes are on the crystal's structure and ground state.", "In our tests on compounds of Rh, Ir, Pd, Pt or Au with oxygen or a halogen, the gap in r²SCAN was typically 30 to 50% narrower than HSE06's, which may itself be too wide.", "With spin–orbit coupling a gap in r²SCAN is usually too narrow, so it needn't be nearer the real one than the gap without."], "caution": "The crystal's structure or ground state is in some doubt; see the notes after the results.", "structure": {"cell": {"a": 7.041, "b": 8.383, "c": 5.055, "beta": 101.44}, "sites": [["Au", "2a", 0, 0, 0], ["Sc", "2a", 0, 0.5478, 0], ["As", "4c", 0.2157, 0.2144, 0.4273], ["O", "2b", 0, 0.1367, 0.5], ["O", "4c", 0.1284, 0.7264, 0.2795], ["O", "4c", 0.1634, 0.3809, 0.2514], ["O", "4c", 0.2217, 0.5634, 0.7671]], "relaxed_in": "r²SCAN", "starting_structure": "a calculated one from the Open Quantum Materials Database"}, "values": {"r²SCAN_gap_without_the_coupling_eV": 2.12, "r²SCAN_gap_with_the_coupling_eV": 1.86, "valence_top_at": "near k = (0.38, 0, −0.42)", "conduction_bottom_at": "Γ", "valence_spin_splitting_meV": 99, "conduction_spin_splitting_meV": 0, "conduction_spin_splitting_coefficient_α_eV_Å": 0.08}, "ground_state": {"method": "r²SCAN", "program": "dft", "energy_above_hull_meV_per_atom": 104, "magnetic_order": "none"}, "notes_on_the_results": {"notes": ["Without the coupling, neither edge is a threefold level that lies clear of the other bands, so no split-off energy is given.", "Spins at the valence edge: the band's two branches lie 99 meV apart, with their spins roughly along [0 0 1]. The edge is a valley away from the k-points at which time reversal makes them meet, so it has no linear coefficient. Of such points the band comes nearest to the edge at the zone-boundary point k = (0.5, 0.5, −0.5), 69 meV lower, near which its branches part by 2αk, with α of 0.27 eV Å roughly along [0 1 −3], 0.13 roughly along [0 3 2], and next to nothing at right angles to both.", "Spins at the conduction edge: the band's two branches lie within 1 meV of each other. Near Γ they part by 2αk, with a linear coefficient α of 0.08 eV Å roughly along [2 0 3] and under 0.05 across it. The spins mix Rashba's pattern with a radial one. Their component along any one axis makes up at most 85% of their squared length, with each direction of k weighted by its splitting squared. Rashba's pattern makes up 74% of the spins' squared length, with the same weights.", "The remaining notes are on the crystal's structure and ground state.", "The crystal's relaxation moved far from the starting structure."]}, "run_times": {"this_property": ["r²SCAN+SOC single point with band energies (11 atoms, 75 k-points, with a search for the band edges over many further k-points): 25 s on 16 vCPUs (AMD EPYC)."]}}